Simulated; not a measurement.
{"formula": "Ca2GaSnN", "space_group": "P2_1/m", "property": "Bader charges", "method": {"name": "r²SCAN, with Bader's analysis of the density", "program": "our DFT code", "known_error": "In our tests on over 100 crystals, our DFT code's and VASP's mean charges of an element differed by 0.01 e in the median, and by about 0.3 e at most, in perchlorates, where our DFT code's match a calculation with all the electrons."}, "notes": ["A Bader charge is not an oxidation state: in a salt it's usually smaller, and in an alloy it also counts how the atoms share the space.", "Our own script averages the atoms' charges, and gives any maximum of the density on a bond between two like atoms of a non-metal or metalloid to those atoms.", "Electrons between the atoms, as in an electride, count as an atom's unless the density has a maximum there.", "The values leave out spin–orbit coupling."], "caution": "The crystal's structure or ground state is in some doubt; see the notes after the results.", "values": {"mean_charges_e": {"Ca": 1.44, "Ga": 0.13, "Sn": -1.18, "N": -1.83}, "mean_basin_volumes_Å3": {"Ca": 14.5, "Ga": 20.6, "Sn": 42.3, "N": 19.9}}, "structure": {"cell": {"a": 6.84, "b": 4.087, "c": 8.452, "beta": 108.78}, "sites": [["Ca", "2e", 0.1871, 0.25, 0.4675], ["Ca", "2e", 0.1909, 0.25, 0.8633], ["Ga", "2e", 0.546, 0.25, 0.2643], ["Sn", "2e", 0.6939, 0.25, 0.8037], ["N", "2e", 0.8351, 0.25, 0.3353]], "relaxed_in": "r²SCAN", "starting_structure": "a calculated one, made by putting other elements into a structure from the Materials Project or the Crystallography Open Database and relaxing it with the learned potential PET-OMat"}, "ground_state": {"method": "r²SCAN", "program": "our DFT code", "energy_above_hull_meV_per_atom": 33, "magnetic_order": "none"}, "notes_on_the_results": {"notes": ["The remaining notes are on the crystal's structure and ground state.", "The ground state's bands, in r²SCAN, touch or overlap only slightly, and that functional can close a real gap."]}, "run_times": {"this_property": ["Our DFT code, r²SCAN single point with Bader charges (10 atoms, 384 k-points): 12 s on 16 vCPUs (AMD EPYC)."]}}